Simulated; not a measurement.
{"formula": "TiMnAu4", "space_group": "P4/mmm", "property": "plasma frequency and Fermi velocity", "method": {"name": "r²SCAN", "program": "The DFT code and BoltzTraP2 26.3.1", "known_error": "In our tests on 28 metals, its plasma frequencies missed the measured ones by 13% in the median and were mostly too high, most of all in the magnets Fe and FeSn, at 1.7 and 2.6 times the measured."}, "notes": ["BoltzTraP2 interpolated the bands from 192 irreducible k-points. The sums over the Fermi surface are at 300 K, without spin–orbit coupling. The plasma frequency is Drude's, unscreened. All electrons are taken to have one mean free path λ, which isn't calculated. Correlations that make electrons heavier are left out.", "These are the figures of the magnetic order that is given, and can change much with that order.", "The remaining notes are on the crystal's structure and ground state.", "r²SCAN can give a metal moments that are too large, or that the real one lacks, and can choose the wrong order."], "values": {"plasma_frequency_eV": 4.0, "rms_fermi_velocity_1e5_m_per_s": 4.91, "resistivity_times_mean_free_path_1e-16_ohm_m2": 17.3, "lowest_plasma_frequency_eV": 3.75, "highest_plasma_frequency_eV": 4.12, "resistivity_times_mean_free_path_along_best_axis_1e-16_ohm_m2": 15.9, "resistivity_times_mean_free_path_along_worst_axis_1e-16_ohm_m2": 20.7, "spin_polarisation_of_current_percent": 72}, "structure": {"cell": {"a": 3.417, "c": 8.679}, "sites": [["Ti", "1a", 0, 0, 0], ["Mn", "1d", 0.5, 0.5, 0.5], ["Au", "2g", 0, 0, 0.3382], ["Au", "2h", 0.5, 0.5, 0.1641]], "relaxed_in": "r²SCAN", "starting_structure": "a calculated one from the Alexandria database"}, "ground_state": {"method": "r²SCAN", "program": "dft", "energy_above_hull_meV_per_atom": 16, "magnetic_order": "ferrimagnetic"}, "notes_on_the_results": {"notes": ["The plasma frequency is 4.12 eV in the ab plane and 3.75 along c, with a root mean square of 4.00.", "The resistivity times λ is 15.9 × 10⁻¹⁶ Ω m² in the ab plane and 20.7 along c, with a harmonic mean of 17.3.", "The mean plasma frequency is 3.71 eV for the majority spin and 1.50 eV for the minority spin, which add in squares. In these sums the two spins have 0.21 and 0.22 states per eV and atom, with root-mean-square velocities of 6.47 and 2.60 × 10⁵ m/s. With one relaxation time, the current's spin polarisation is 72%, in favour of the majority spin."]}, "run_times": {"this_property": ["r²SCAN single point with band energies (6 atoms, 800 k-points, bands at 84 k-points, spin-polarised): 26 s on 4 vCPUs (AMD EPYC).", "r²SCAN single point with band energies, 2 runs (6 atoms, 800 k-points, spin-polarised): 12 s (bands at 192 k-points) and 17 s (bands at 320 k-points) on 16 vCPUs (AMD EPYC).", "BoltzTraP2, band interpolation and Boltzmann transport, 2 runs (6 atoms, 7 bands): 15 s (84 irreducible k-points) and 15 s (192 irreducible k-points) on 4 vCPUs (AMD EPYC).", "Together these used 11 vCPU-minutes."]}}